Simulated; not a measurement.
{"formula": "Ti2Pt9Sb", "space_group": "P4/mmm", "property": "Bader charges", "method": {"name": "r²SCAN, with Bader's analysis of the density", "program": "our DFT code", "known_error": "In our tests on over 100 crystals, our DFT code's and VASP's mean charges of an element differed by 0.01 e in the median, and by about 0.3 e at most, in perchlorates, where our DFT code's match a calculation with all the electrons."}, "notes": ["Sites are numbered by element in the order of the structure's list, and are given only where an element's atoms differ by 0.05 e or more.", "A Bader charge is not an oxidation state: in a salt it's usually smaller, and in an alloy it also counts how the atoms share the space.", "Our own script averages the atoms' charges, and gives any maximum of the density on a bond between two like atoms of a non-metal or metalloid to those atoms.", "Electrons between the atoms, as in an electride, count as an atom's unless the density has a maximum there.", "The values leave out spin–orbit coupling."], "values": {"mean_charges_e": {"Ti": 1.71, "Pt": -0.48, "Sb": 0.9}, "charges_of_unlike_sites_e": {"Pt1": -0.45, "Pt2": -0.56, "Pt3": -0.49, "Pt4": -0.44}, "mean_basin_volumes_Å3": {"Ti": 8.8, "Pt": 17.1, "Sb": 15.8}}, "structure": {"cell": {"a": 3.953, "c": 12}, "sites": [["Ti", "2g", 0, 0, 0.337], ["Pt", "1c", 0.5, 0.5, 0], ["Pt", "2e", 0, 0.5, 0.5], ["Pt", "2h", 0.5, 0.5, 0.3386], ["Pt", "4i", 0, 0.5, 0.18], ["Sb", "1a", 0, 0, 0]], "relaxed_in": "r²SCAN", "starting_structure": "a calculated one from the Alexandria database"}, "ground_state": {"method": "r²SCAN", "program": "our DFT code", "energy_above_hull_meV_per_atom": 52, "magnetic_order": "none"}, "run_times": {"this_property": ["Our DFT code, r²SCAN single point with Bader charges (12 atoms, 486 k-points): 1.9 min on 4 vCPUs (Intel Xeon)."]}}